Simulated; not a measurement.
{"formula": "Ba2Ag2F7", "space_group": "C2/m", "property": "relaxed structure and formation energy", "method": {"name": "r²SCAN", "program": "dft", "known_error": "On oxides and halides in our tests, it missed measured formation enthalpies by 0.07 eV per atom and volumes by 1% on average. Its competing phases and elements may have used any of our builds. Put on one zero, their energies agreed within 0.13 meV per atom in nine of ten, but about one magnetic run in fifty ended in another state."}, "notes": ["A learned potential took the relaxation's first steps, and DFT finished it. No distortion of lower symmetry was looked for, except any that an order of spins or orbitals brings, so the crystal may be unstable against one.", "The hull is built from a list of measured and predicted phases of these elements, in the same method. Most of those were relaxed by a learned potential and then loosely by DFT, which in a few left the potential's cell as it was.", "In our tests the cohesive energies of 22 transition metals missed by 0.4 eV per atom on average, and a compound carries its elements' errors in proportion.", "A label such as F1 counts that element's sites, in the structure's order.", "The formation energy is relative to fcc Ag, bcc Ba and F₂ molecules.", "Our list of phases has no other structure of this formula, so none was compared.", "r²SCAN can choose the wrong magnetic order, or give one to a crystal that really has none."], "caution": "Some of these results are doubtful; see the notes after them.", "structure": {"cell": {"a": 8.123, "b": 8.513, "c": 5.497, "beta": 97.59}, "sites": [["Ag", "4g", 0, 0.2642, 0], ["Ba", "4i", 0.2408, 0, 0.4201], ["F", "2a", 0, 0, 0], ["F", "4i", 0.4817, 0, 0.7593], ["F", "8j", 0.1722, 0.2224, 0.7292]], "relaxed_in": "r²SCAN", "before_relaxation": {"source": "a calculated one from the Alexandria database", "space_group": "C2/m", "cell": {"a": 8.504, "b": 8.668, "c": 5.543, "beta": 95.86}, "sites": [["Ag", "4g", 0, 0.262, 0], ["Ba", "4i", 0.2488, 0, 0.426], ["F", "2a", 0, 0, 0], ["F", "4i", 0.4785, 0, 0.7583], ["F", "8j", 0.1699, 0.2243, 0.7263]]}}, "values": {"formation_energy_eV_per_atom": -2.754, "energy_above_hull_meV_per_atom": 106, "cohesive_energy_eV_per_atom": 4.21, "band_gap_eV": 0.48, "gap_is_direct": false, "least_direct_gap_eV": 0.49, "density_g_per_cm3": 5.49, "volume_Å3_per_atom": 17.13, "magnetic_order": "ferromagnetic", "kind_of_order_is_decided_in_this_method": false, "net_moment_μB_per_formula_unit": 1.0, "dimensions_of_bonding": 3, "is_polar": false, "nearest_neighbours_Å": {"Ag–F": 2.2, "Ba–F": 2.52}, "neighbours": {"Ag": "7 F (5 at 2.20 to 2.40 and 2 at 2.88 Å)", "Ba": "7 F at 2.52 to 2.82 Å", "F1": "2 Ag at 2.25 Å (180° apart) and 2 Ba at 2.82 Å", "F2": "2 Ag at 2.40 Å and 2 Ba at 2.52 and 2.58 Å", "F3": "2 Ag at 2.20 and 2.88 Å and 2 Ba at 2.63 and 2.65 Å"}, "shortest_distances_of_other_pairs_Å": {"Ag–Ba": 3.61}, "lowest_mixture_of_other_formulas": [{"formula": "BaF2", "space_group": "Fm-3m", "share_of_atoms": 0.409, "formation_energy_eV_per_atom": -4.183, "structure_is_from": "the Materials Project"}, {"formula": "Ag3F4", "space_group": "I-42d", "share_of_atoms": 0.318, "formation_energy_eV_per_atom": -1.241, "structure_is_by_analogy": true}, {"formula": "BaAgF4", "space_group": "I4/mcm", "share_of_atoms": 0.273, "formation_energy_eV_per_atom": -2.764, "structure_is_from": "OQMD"}], "energy_above_that_mixture_meV_per_atom": 106}, "notes_on_the_results": {"notes": ["Through its 7 F, Ag shares edges with 3 Ag and 6 Ba, and corners with 1 Ag and 2 Ba. Through its 7 F, Ba shares edges with 6 Ag and 3 Ba, and corners with 2 Ag and 1 Ba.", "The magnetic order is undecided, since the lowest states are too close to rank with confidence.", "The gap depends on the order: in r²SCAN and on the same k-points, another state, with opposed spins and no net moment, has a gap that is 0.05 eV wider.", "The band gap is indirect, from the zone-boundary point k = (0, 0, 0.5) to a point near k = (0.57, 0, −0.22). Both edges of the gap belong to the minority spin. The least direct gap within one spin lies at the zone-boundary point k = (0, 0, 0.5). Here k is in the reciprocal axes of the conventional cell.", "Without a U, the gap in r²SCAN of a compound with moments on an open d shell can be several times too narrow."]}, "run_times": {"relaxation_and_ground_state": ["The learned potential PET-MAD, first guess at the structure, which DFT may not use (11 atoms): 12 s on 4 vCPUs (AMD EPYC).", "r²SCAN single point, 4 runs (11 atoms): from 6 s (96 k-points, light settings) to 14 s (48 k-points, spin-polarised) on 4 vCPUs (AMD EPYC), summing to 40 s.", "r²SCAN single point, 17 runs (spin-polarised): from 6 s (22 atoms, 48 k-points, light settings) to 30 s (44 atoms, 64 k-points) on 16 vCPUs (AMD EPYC), summing to 4.6 min.", "r²SCAN relaxation (11 atoms, 96 k-points, spin-polarised, 6 steps): 11 s on 16 vCPUs (AMD EPYC).", "r²SCAN single point (11 atoms, 96 k-points, spin-polarised, light settings): 34 s on 4 vCPUs (AMD EPYC).", "r²SCAN single point (44 atoms, 24 k-points, spin-polarised, light settings): 70 s on 16 vCPUs (AMD EPYC).", "r²SCAN single point with band energies, 3 runs (11 atoms, 256 k-points, spin-polarised): from 17 s (bands at 34 k-points) to 24 s (bands at 206 k-points) on 16 vCPUs, summing to 62 s.", "Together these used 2.0 vCPU-hours."]}}